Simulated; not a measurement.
{"material": "Fm-3m MgO(100) on P4₂/mnm MoO₂(001)", "what": "A dielectric film's permittivity, and the inverse capacitance of its ideal interface, calculated in r²SCAN+rVV10", "check_against_measurements": "The interface capacitance from this method failed its check against measurements, so it is only an ideal, abrupt interface's and shouldn't be taken for a real device's. On six measured capacitors it did worse than guessing, being about 60 m²/F too low for two of amorphous Al₂O₃, for which sapphire stood in, and from 7 too low to 9 too high for the others. The permittivities were far better than guessing, but also missed the bars that were set beforehand: the static one through a few crystals with soft modes, and the electronic one narrowly.", "cell": {"method": "Both lattices are from r²SCAN+rVV10 in VASP, and the electrode is strained to fit the film. This is the pair's smallest fit, whose faces needn't be those that would grow. The learned potential PET-MAD, with D3's dispersion, relaxed 32 placings and chose the endings and how the two lie. r²SCAN+rVV10 in our DFT code then relaxed the stack to 0.01 eV/Å, within any symmetry that it nearly had, and with the electrode's last 3 Å held where that potential left it. The DFT runs have no spin. It wasn't searched for unstable modes, and nothing tests whether the two would react.", "film": {"bulk_lattice_lengths_A": [4.185, 4.185, 4.185], "atoms": 110, "thickness_between_outer_atoms_A": 21.3, "plane_at_the_interface_before_relaxing": "5 Mg and 5 O"}, "electrode": {"bulk_lattice_lengths_A": [4.912, 4.912, 2.706], "atoms": 54, "thickness_between_outer_atoms_A": 11.7, "plane_at_the_interface_before_relaxing": "2 Mo and 4 O", "strain_in_the_plane": "−4.8% and −4.8%"}, "shortest_distance_across": "2.05 Å, from the electrode's O to the film's Mg"}, "definitions": "The permittivity is along the film's normal. For a film of thickness t, 1/C per area is t/(ε ε₀) plus this one interface's inverse capacitance, and a capacitor's other interface adds its own. t counts from where the film would begin if all its atoms had the density of its middle, and each Å by which that plane is moved into the film adds 11.29/ε m²/F. A negative value only means that the film acts thinner than t. The added oxide thickness is the same quantity in Å of SiO₂. The electrode's imperfect screening is included. A small part of that, the Fermi level's rise within its bands, was worked out from its levels outside the program. Here t counts from 1.02 Å above the electrode's highest atom. Our DFT code's own output counts t from the input's dielectric_boundary, midway between the two sides, and lacks that small part, so it prints another value.", "with_relaxed_ions": {"method": "r²SCAN+rVV10, on 4×4 k-points with 0.15 eV of Gaussian smearing. A charged sheet over the film draws in 3×10¹² electrons per cm², and the values come from a straight line through the potential's change in the film. The ions relax in its field, at 0 K, with the film free along its normal and in shear but clamped in its plane. Constant forces cancel those that the first relaxation left.", "program": "Our DFT code (PAW, 500 eV)", "known_error": "The permittivity was a median of 4% from measurements at room temperature, on 39 crystals, but four of the five measured above 30 came out 18 to 110% too high. The inverse capacitance failed its check, and in trials on about 40 stacks a thicker film, a tighter relaxation or an electrode's finer k-mesh moved it by up to 0.8 m²/F, but for one that then fell into another structure.", "warnings": ["Some of these results are doubtful; see the notes after them."], "errors_from_the_lines_bend_and_any_leak_alone": {"permittivity": 0.04, "inverse_capacitance_m2_per_F": 0.05}, "static_permittivity": 9.81, "inverse_interface_capacitance_m2_per_F": -2.5, "added_oxide_thickness_A": -0.8, "notes_on_the_results": {"warnings": ["Relaxing the ions changes the inverse capacitance by 5 m²/F. So large a step can come from a soft shift of the whole film, which depends on this cell's own bonding."]}}, "with_frozen_ions": {"method": "r²SCAN+rVV10, on 4×4 k-points with 0.15 eV of Gaussian smearing. A charged sheet over the film draws in 3×10¹² electrons per cm², and the values come from a straight line through the potential's change in the film. The ions are frozen.", "program": "Our DFT code (PAW, 500 eV)", "known_error": "The permittivity was 5% too high on average, against 36 measured crystals. This inverse capacitance wasn't compared with measurements. A k-mesh twice as fine moved it by up to 0.3 m²/F on ten electrodes. VASP repeated it within 0.5 on five of the six stacks that had a value in both codes.", "errors_from_the_lines_bend_and_any_leak_alone": {"permittivity": 0.002, "inverse_capacitance_m2_per_F": 0.03}, "electronic_permittivity": 3.02, "inverse_interface_capacitance_m2_per_F": 2.9, "added_oxide_thickness_A": 1.0}, "bulk_crystal": {"method": "The dielectric response of the film's bulk crystal in r²SCAN+rVV10, along the film's normal, at 0 K and in a fixed cell", "program": "our DFT code", "known_error": "Against measurements, the electronic value was 5% too high on average (41 crystals). The static one was a median of 5% off (43), but up to 60% too high where a mode is soft, and over three times too high in rutile.", "pressure_at_this_lattice_GPa": 1.3, "static_permittivity": 9.38, "electronic_permittivity": 3.01}, "structure": {"about": "As relaxed above. The first 110 atoms are the film's.", "cell_in_the_plane_A": [[2.959, 5.918], [-5.918, 2.959]], "symbols": "Mg O Mg O Mg O Mg O Mg O Mg O Mg O Mg O Mg O Mg O Mg O Mg O Mg O Mg O Mg O Mg O Mg O Mg O Mg O Mg O Mg O Mg O Mg O Mg O Mg O Mg O Mg O Mg O Mg O Mg O Mg O Mg O Mg O Mg O Mg O Mg O Mg O Mg O Mg O Mg O Mg O Mg O Mg O Mg O Mg O Mg O Mg O Mg O Mg O Mg O Mg O Mg O Mg O Mg O Mg O Mo O O Mo O O Mo O O Mo O O Mo O O Mo O O Mo O O Mo O O Mo O O Mo O O Mo O O Mo O O Mo O O Mo O O Mo O O Mo O O Mo O O Mo O O", "positions_A": "-2.90 2.83 40.80; -1.42 4.31 40.84; -1.42 4.31 38.72; 0.06 2.83 38.71; -2.90 2.83 36.61; -1.42 4.31 36.61; -1.42 4.31 34.51; -2.90 2.83 34.51; 0.06 5.79 32.41; -1.42 4.31 32.41; -1.42 4.31 30.31; -2.90 5.79 30.31; -2.90 2.83 28.21; -1.42 4.31 28.21; -1.42 4.31 26.11; 0.06 2.84 26.11; -2.91 2.83 24.02; -1.42 4.32 24.01; -1.42 4.33 21.92; -2.92 2.84 21.96; -2.80 2.80 19.92; -1.44 4.29 19.91; -2.90 5.79 40.80; -1.42 7.27 40.84; -1.42 7.27 38.72; 0.06 5.79 38.71; -2.90 5.79 36.61; -1.42 7.27 36.61; -1.42 7.27 34.51; -2.90 5.79 34.51; -2.90 2.83 32.41; -1.42 7.27 32.41; -1.42 7.27 30.31; -2.90 8.75 30.31; -2.90 5.79 28.21; -1.42 7.27 28.21; -1.42 7.27 26.11; 0.06 5.79 26.11; -2.91 5.80 24.00; -1.43 7.27 24.01; -1.44 7.27 21.89; -2.93 5.82 21.86; -2.86 5.77 19.63; -1.42 7.36 19.75; 3.02 5.79 40.80; -4.38 4.31 40.84; -4.38 4.31 38.72; -2.90 2.83 38.71; 3.02 5.79 36.61; -4.38 4.31 36.61; -4.38 4.31 34.51; 0.06 -0.13 34.51; -2.90 5.79 32.41; -4.38 4.31 32.41; -4.38 4.31 30.31; 0.06 2.83 30.31; 0.06 -0.13 28.21; -4.38 4.31 28.21; -4.38 4.31 26.11; -2.90 2.83 26.11; -2.89 8.75 24.01; -4.38 4.32 24.01; -4.36 4.32 21.89; -2.90 8.74 21.89; 0.05 -0.07 19.77; -4.30 4.28 19.62; 0.06 2.83 40.80; 1.54 4.31 40.84; 1.54 4.31 38.72; -2.90 5.79 38.71; 0.06 2.83 36.61; 1.54 4.31 36.61; 1.54 4.31 34.51; 0.06 2.83 34.51; -2.90 8.75 32.41; 1.54 4.31 32.41; 1.54 4.31 30.31; 0.06 5.79 30.31; 0.06 2.83 28.21; 1.54 4.31 28.21; 1.54 4.31 26.11; -2.90 5.79 26.11; 0.06 2.83 24.01; 1.54 4.32 24.01; 1.53 4.31 21.91; 0.10 2.83 21.90; -0.01 2.81 19.81; 1.43 4.30 19.56; 0.06 5.79 40.80; -1.42 1.35 40.84; -1.42 1.35 38.72; 3.02 5.79 38.71; 0.06 5.79 36.61; -1.42 1.35 36.61; -1.42 1.35 34.51; 0.06 5.79 34.51; 0.06 2.83 32.41; -1.42 1.35 32.41; -1.42 1.35 30.31; -2.90 2.83 30.31; 0.06 5.79 28.21; -1.42 1.35 28.21; -1.42 1.35 26.11; 3.02 5.79 26.11; 0.05 5.79 24.01; -1.42 1.35 24.02; -1.42 1.33 21.95; 0.05 5.78 21.91; -0.02 5.84 19.76; -1.41 1.33 19.95; -3.68 2.84 6.25; -5.34 3.66 6.00; -2.00 2.01 6.01; -0.71 1.36 7.22; 1.41 5.62 7.50; 0.14 3.01 7.51; -3.67 2.84 8.80; -5.46 3.72 8.90; -1.89 1.96 8.90; -0.70 1.40 10.48; 1.37 5.53 10.29; 0.19 3.14 10.40; -3.73 2.77 11.79; -5.38 3.65 11.83; -2.03 1.99 11.79; -0.72 1.43 13.12; 1.39 5.51 13.35; 0.18 3.13 13.17; -3.73 2.93 14.83; 0.48 0.97 14.69; -1.85 2.13 14.78; -0.76 1.50 16.35; 1.53 5.68 15.85; 0.33 3.02 16.55; -3.94 2.94 17.35; -0.02 0.18 17.74; -2.18 2.13 17.46; 0.76 4.32 6.25; -0.91 5.14 6.00; -3.48 6.45 6.01; -2.19 5.80 7.22; -3.03 4.14 7.50; -1.34 7.45 7.51; 0.77 4.32 8.80; -1.02 5.20 8.90; -3.37 6.40 8.90; -2.20 5.77 10.47; -3.09 4.04 10.37; -1.33 7.54 10.30; 0.85 4.45 11.84; -0.86 5.20 11.75; -3.43 6.50 11.79; -2.18 5.76 13.12; -3.07 4.04 13.19; -1.29 7.58 13.33; 0.91 4.21 14.87; -0.95 5.12 14.68; -3.33 6.31 14.64; -1.70 5.60 16.41; -2.97 4.19 16.18; -1.33 7.45 16.04; 1.37 4.53 17.35; -0.43 5.41 17.74; -3.05 6.33 17.56"}, "run_times": ["structure search with the learned potential PET-MAD and D3 (164 atoms): 241 s on 16 vCPUs (Intel Xeon).", "r²SCAN+rVV10 relaxation of the stack in our DFT code (164 atoms): 478 s on 32 vCPUs (AMD EPYC).", "r²SCAN+rVV10 gating of the stack with frozen ions in our DFT code (164 atoms): 933 s on 16 vCPUs (AMD EPYC).", "r²SCAN+rVV10 gating of the stack with relaxed ions in our DFT code (164 atoms): 4,677 s on 32 vCPUs (AMD EPYC).", "r²SCAN+rVV10 dielectric response of the bulk crystal in our DFT code (2 atoms): 12 s on 16 vCPUs (AMD EPYC)."]}